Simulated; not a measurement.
{"formula": "CoSb3", "space_group": "Im-3", "property": "the optical frequencies, with the atoms that move in each", "method": {"name": "lattice dynamics at Γ, starting from the crystal as relaxed in LDA", "program": "our DFT code", "run_in": "LDA", "as_run": ["Our DFT code calculated the vibrations at Γ by perturbation theory in LDA, for the relaxed crystal."], "in_general": "The harmonic frequencies at the zone centre of the primitive cell are calculated in the ground state's own method and magnetic order, for a metal or an insulator. They leave out the longitudinal shift, anharmonicity and the rest of the zone, so they can't show that a crystal is stable. Against 15 or more crystals' measurements, r²SCAN's and HSE06's highest frequency was typically 2 or 3% off, more if soft. Our DFT code gives the force constants, or VASP the forces on displaced atoms, from which our own scripts take them. The scripts impose the crystal's symmetry and the acoustic sum rule, and find the modes."}, "notes": ["Our DFT code calculated the vibrations at Γ by perturbation theory in LDA, for the relaxed crystal."], "structure": {"cell": {"a": 8.916}, "sites": [["Co", "8c", 0.25, 0.25, 0.25], ["Sb", "24g", 0, 0.1599, 0.3328]], "relaxed_in": "LDA", "starting_structure": "a measured one from the Crystallography Open Database"}, "values": {"lowest_optical_vibration_at_Γ_in_cm⁻¹": 80, "highest_vibration_at_Γ_without_the_longitudinal_shift_in_cm⁻¹": 281}, "notes_on_the_results": {"notes": ["Optical vibrations at Γ in cm⁻¹, each with the element that has the largest share of its kinetic energy: 80 (×3, 98% Sb), 85 (×3, 100% Sb), 111 (×3, 100% Sb), 114 (79% Sb), 123 (×3, 89% Sb), 134 (×2, 80% Sb), 134 (×2, 100% Sb), 145 (×3, 96% Sb), 152 (100% Sb), 158 (×3, 100% Sb), 176 (×3, 91% Sb), 180 (100% Sb), 188 (×2, 100% Sb), 190 (×3, 100% Sb), 253 (×3, 87% Co), 259 (79% Co), 263 (×3, 90% Co), 274 (×2, 80% Co), 281 (×3, 85% Co). In a polar crystal these are the transverse frequencies.", "Each element's frequency in cm⁻¹, if one of its atoms moved in every primitive cell, all in step, with the other atoms held, as a root mean square over sites and directions: Co 251 and Sb 147. The root mean square of all the frequencies at Γ, with the three acoustic ones as zero, is 178 cm⁻¹."]}, "run_times": {"this_calculation": ["Our DFT code, LDA DFPT Γ-point phonons with their ground state (16 atoms, 5×5×5 k-mesh): 2.2 min on 16 vCPUs (AMD EPYC)."]}}